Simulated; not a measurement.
{"formula": "YPd4CuIn2", "space_group": "R-3m", "property": "relaxed structure and formation energy", "method": {"name": "r²SCAN", "program": "dft", "known_error": "On alloys and other crystals with few anions or none in our tests, it missed measured formation enthalpies by 0.05 eV per atom and volumes by 1.5% on average. Its competing phases and elements may have used any of our builds. Put on one zero, their energies agreed within 0.13 meV per atom in nine of ten, but about one magnetic run in fifty ended in another state."}, "notes": ["A learned potential took the relaxation's first steps, and DFT finished it. No distortion of lower symmetry was looked for, except any that an order of spins or orbitals brings, so the crystal may be unstable against one.", "The hull is built from a list of measured and predicted phases of these elements, in the same method. Most of those were relaxed by a learned potential and then loosely by DFT, which in a few left the potential's cell as it was.", "In our tests the cohesive energies of 22 transition metals missed by 0.4 eV per atom on average, and a compound carries its elements' errors in proportion.", "The states at the Fermi level are averaged over about 0.1 eV.", "A label such as Pd1 counts that element's sites, in the structure's order.", "The formation energy is relative to hcp Y (ferromagnetic in r²SCAN, unlike the real metal; the moments lower that metal by about 40 meV per Y atom), fcc Pd (ferromagnetic in r²SCAN, unlike the real metal; the moments lower that metal by about 10 meV per Pd atom), fcc Cu and tetragonal In.", "Our list of phases has no other structure of this formula, so none was compared."], "values": {"formation_energy_eV_per_atom": -0.613, "energy_above_hull_meV_per_atom": 53, "cohesive_energy_eV_per_atom": 4.26, "band_gap_eV": 0.0, "states_at_fermi_level_per_eV_per_atom": 0.39, "unenhanced_sommerfeld_coefficient_mJ_per_K2_per_mol_of_atoms": 0.93, "density_g_per_cm3": 9.64, "volume_Å3_per_atom": 17.4, "magnetic_order": "none", "dimensions_of_bonding": 3, "is_polar": false, "nearest_neighbours_Å": {"Pd–Cu": 2.56, "Pd–In": 2.73, "Y–Pd": 2.93}, "neighbours": {"Y": "8 Pd (2 at 2.93 and 6 at 2.94 Å) and 6 In at 3.34 Å", "Pd1": "4 In (1 at 2.73 and 3 at 2.78 Å), 3 Cu at 2.79 Å, 1 Y at 2.93 Å and 6 Pd (3 at 3.10 and 3 at 3.22 Å)", "Pd2": "1 Cu at 2.56 Å, 4 In (3 at 2.74 and 1 at 3.34 Å), 3 Y at 2.94 Å and 3 Pd at 3.10 Å", "Cu": "8 Pd (2 at 2.56 and 6 at 2.79 Å) and 6 In at 3.20 Å", "In": "8 Pd (7 at 2.73 to 2.78 and 1 at 3.34 Å), 3 Cu at 3.20 Å and 3 Y at 3.34 Å"}, "lowest_mixture_of_other_formulas": [{"formula": "YPd3In2", "space_group": "Pnma", "share_of_atoms": 0.562, "formation_energy_eV_per_atom": -0.791, "structure_is_by_analogy": true}, {"formula": "Pd2CuIn", "space_group": "I4/mmm", "share_of_atoms": 0.25, "formation_energy_eV_per_atom": -0.442, "structure_is_from": "OQMD"}, {"formula": "YPd3", "space_group": "Pm-3m", "share_of_atoms": 0.125, "formation_energy_eV_per_atom": -0.883, "structure_is_from": "the Materials Project"}, {"formula": "Cu", "share_of_atoms": 0.062}], "energy_above_that_mixture_meV_per_atom": 53}, "structure": {"cell": {"a": 4.569, "c": 23.097}, "sites": [["Y", "3a", 0, 0, 0], ["Pd", "6c", 0, 0, 0.1268], ["Pd", "6c", 0, 0, 0.3892], ["Cu", "3b", 0, 0, 0.5], ["In", "6c", 0, 0, 0.2448]], "relaxed_in": "r²SCAN", "before_relaxation": {"source": "a calculated one from the Alexandria database", "space_group": "R-3m", "cell": {"a": 4.622, "c": 23.291}, "sites": [["Y", "3a", 0, 0, 0], ["Pd", "6c", 0, 0, 0.1262], ["Pd", "6c", 0, 0, 0.3882], ["Cu", "3b", 0, 0, 0.5], ["In", "6c", 0, 0, 0.2449]]}}, "notes_on_the_results": {"notes": ["No lower state came from starting with parallel spins."]}, "run_times": {"relaxation_and_ground_state": ["The learned potential PET-MAD, first guess at the structure, which DFT may not use (8 atoms): 12 s on 4 vCPUs (AMD EPYC).", "r²SCAN single point, 5 runs (8 atoms): from 9 s (64 k-points, spin-polarised) to 19 s (784 k-points) on 4 vCPUs (AMD EPYC), summing to 63 s.", "r²SCAN relaxation (8 atoms, 256 k-points, 5 steps): 17 s on 4 vCPUs (AMD EPYC).", "r²SCAN single point with band energies (8 atoms, 392 k-points, bands at 180 k-points): 11 s on 16 vCPUs (AMD EPYC).", "Together these used 9.1 vCPU-minutes."]}}